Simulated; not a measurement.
{"formula": "NbPt3", "space_group": "Pmmn", "property": "optical response and colour of a metal", "method": {"name": "r²SCAN", "program": "dft", "known_error": "In our tests on 21 metals, its reflectance near 633 nm missed the measured one by 4 percentage points in the median, but by 19 to 28 in copper, TiN and AuAl₂, and in an earlier test by 38 in VN."}, "notes": ["The spectrum is that of independent particles, without local fields or spin–orbit coupling. The free electrons' damping isn't calculated, but taken as 0.1 eV. The transitions between bands are smeared by 0.1 eV, and their lifetimes, which would smooth peaks and dips, are left out.", "A reflectance is a flat surface's at normal incidence, and the colour is that of its mirror reflection in daylight. They and ε are means over polarisations. The film is free-standing and has that mean ε, and the sunlight is AM1.5G. The sphere is far smaller than the wavelength, and a value for a range is a mean over photon energy. The dip is the lowest clear local minimum from 390 to 750 nm, and its place is only rough.", "The lowest plasmon is taken as the first energy at which ε₁ rises through zero with an ε₂ under 2, or under 5 if that zero is sharp."], "structure": {"origin_choice": 2, "cell": {"a": 4.59, "b": 5.565, "c": 4.899}, "sites": [["Nb", "2a", 0.25, 0.25, 0.1581], ["Pt", "2b", 0.25, 0.75, 0.1591], ["Pt", "4e", 0.25, 0.5001, 0.665]], "relaxed_in": "r²SCAN", "starting_structure": "a calculated one from the Materials Project"}, "values": {"unscreened_plasma_energy_of_free_electrons_eV": 3.76, "least_unscreened_plasma_energy_over_polarisations_eV": 2.77, "polarisation_of_plasmon_and_onset": "along b", "lowest_plasmon_eV": null, "interband_onset_eV": null, "reflectance_percent": {"450 nm": 59, "550 nm": 57, "633 nm": 55, "650 nm": 55}, "permittivity_at_633_nm": {"ε1": 16, "ε2": 29}, "dip_in_reflectance": {"wavelength_nm": 700, "reflectance_percent": 54}, "interband_ε2": {"0.5 eV": 37, "0.75 eV": 31, "1 eV": 31, "1.25 eV": 30, "1.5 eV": 31, "2 eV": 29, "3 eV": 33, "5 eV": 10}, "colour_CIELAB": {"L*": 80, "a*": -1, "b*": -2, "C*": 2}, "sunlight_absorbed_by_an_opaque_piece_percent": 43, "daylight_through_a_10_nm_film_percent": 13, "width_of_hyperbolic_range_eV": 0.0, "absorption_of_a_small_sphere_in_water_um2_per_um3": {"400 to 700 nm": 6.9, "700 to 1350 nm": 3.4}, "mean_interband_ε2_from_800_to_2500_nm": 31}, "ground_state": {"method": "r²SCAN", "program": "dft", "energy_above_hull_meV_per_atom": 0, "magnetic_order": "none"}, "notes_on_the_results": {"notes": ["The free electrons' plasma energy is 3.76 eV (4.2 along a, 4.2 along b and 2.8 along c). The plasmon is given for light polarised along b, where the crystal conducts best. That polarisation's ε₁ first rises through zero at 0.66 eV, but with an ε₂ of 37 that is too damped to count as a plasmon. That polarisation has no plasmon up to 24 eV.", "Up to 8 eV, the mean ε₂ of the transitions between bands has a local peak of 35 at 2.8 eV. For light polarised along b, the ε₂ of the transitions between bands is already over 1 at 0.3 eV, the lowest energy that is looked at, so no onset is given.", "The absorption of a small sphere of it in water has no strong, clear peak between 0.5 and 5 eV, but rises to 49 μm² per μm³ by 5 eV. The sphere's plasmon needs ε₁ near −3.5 and a small ε₂.", "From 2.89 eV to 3.44 eV, ε₁ is negative for one polarisation and positive for another, and that is the widest of several such stretches. But to count as hyperbolic it has to be larger in size than ε₂ in both, and no such range is 0.05 eV wide. Within that stretch it comes nearest at 2.98 eV, where ε is 4.5 + 28i along a, 3.5 + 30i along b and −7.1 + 43i along c."]}, "run_times": {"this_property": ["r²SCAN single point with independent-particle optics (8 atoms, 490 k-points, 79 empty bands): 30 min on 4 vCPUs (AMD EPYC)."]}}